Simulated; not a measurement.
{"formula": "Ag2SiSe3", "space_group": "P2_1/c", "property": "point defect", "of": {"defect": "Pm on Ag's site", "site": ["Ag", "4e", 0.266, 0.5412, 0.7605]}, "method": {"name": "HSE06 supercell at one k-point, with the atoms held where r²SCAN left them after a search in PBEsol, and corrected for its size, with the 4f electrons of Pm held in the core, as many as Pm³⁺ has", "program": "VASP 6.6.1, with our DFT code for the band gap and the permittivities, and pydefect 0.10.1 for the correction", "known_error": "This sort of defect wasn't checked systematically, but donors' levels deeper than 0.1 eV were 0.3 eV from measured ones on average, and anion vacancies' 0.5 eV; any level at which the 4f shell of Pm gains or loses an electron is missing, and so is any charge that needs one."}, "notes": ["Only the nearest neighbours are listed, so longer bonds may be left out.", "The remaining notes are on the crystal's structure and ground state.", "r²SCAN puts Cu's and Ag's filled d levels too high, so such a compound's gap is typically 0.6 to 1.1 eV too narrow, and can close."], "caution": "Some of these results are doubtful; see the notes after them.", "values": {"host_band_gap_eV": 1.68, "stable_charges": [2, 0], "further_charges_may_be_stable": true, "transition_levels": [{"charges": "+2/0", "above_valence_band_eV": 1.47, "below_conduction_band_eV": 0.21}]}, "structure": {"cell": {"a": 6.865, "b": 6.967, "c": 13.838, "beta": 117.86}, "sites": [["Ag", "4e", 0.013, 0.1344, 0.3654], ["Ag", "4e", 0.266, 0.5412, 0.7605], ["Si", "4e", 0.341, 0.6551, 0.4993], ["Se", "4e", 0.0387, 0.7473, 0.8476], ["Se", "4e", 0.3448, 0.1772, 0.0239], ["Se", "4e", 0.3874, 0.6964, 0.1523]], "relaxed_in": "r²SCAN", "starting_structure": "a guess, made by putting other elements into another crystal's structure, and relaxing or resizing it with learned potentials"}, "ground_state": {"method": "r²SCAN", "program": "our DFT code", "energy_above_hull_meV_per_atom": 18, "magnetic_order": "none"}, "notes_on_the_results": {"notes": ["Charges from +2 to 0 were calculated, in a supercell of 48 atoms whose images lie 9.8 Å apart. There, at one mean-value k-point, away from Γ, VASP relaxed 13 defect structures with PBEsol, and then, with r²SCAN, the best at each charge that the defect held. A relaxation stops, often at its first step in the second functional, once it is predicted to gain under 4 meV more in the first or 8 meV in the second, and that gain is counted. One that runs out of steps may have up to 50 meV left. The size correction (after Kumagai and Oba) uses a static permittivity of 10.3 to 12.2 by axis. Of two sites it is on the one that is lowest at a charge of +2, by 0.06 eV in PBEsol. Its other charges were started only there, and on another site its levels may differ.", "VASP then ran HSE06 on three of the defect's structures and on the perfect cell, with the atoms held. Those are the states that were stable in r²SCAN or might become so, and the hybrid hasn't tested any other charge. The valence-band top is the perfect cell's highest level, moved by r²SCAN's step from its k-point to the true top, and the gap of 1.7 eV is HSE06's by our DFT code.", "As the Fermi level rises through the gap, the defect's charge goes from +2 to 0. (+2/0) lies 1.47 eV above the valence-band top and 0.21 eV below the conduction-band bottom. It takes more than one electron at once (negative U), and there the charge +1 lies 0.13 eV higher by a hydrogen-like estimate. No negative state was found to be stable in the gap.", "Counting from the valence-band top, the study from r²SCAN's energies, in the same gap, has (+2/0) at 1.43 eV.", "At a charge of +2, it has 5 Se at 2.79 to 3.33 Å, where Ag had 5 Se at 2.68 to 3.53 Å and 2 Ag at 2.95 to 3.00 Å (of which 2 Ag are now 3.43 Å away), and lies 0.4 Å off the site. At a charge of 0, it has 6 Se at 2.84 to 3.40 Å and 1 Ag at 3.37 Å, where Ag had 4 Se at 2.68 to 2.81 Å and 2 Ag at 2.95 to 3.00 Å (of which 1 Ag is now 3.50 Å away), and lies 0.4 Å off the site, and one Se atom has moved 1.2 Å towards the defect's site.", "The 4f electrons of Pm are held in the core, so any band edge, level or trapping that they would bring is left out. No run was made at a negative charge, since the search stops where PBEsol shows no level of the defect's own for more electrons, so such a state isn't ruled out.", "The remaining notes are on the crystal's structure and ground state.", "An estimate puts this formula's other structure higher. It rests on a stored DFT result in our DFT code's r²SCAN+rVV10, shifted by a fit to the scale of our DFT code's r²SCAN. Only the shift depends on a structure that a learned potential relaxed."]}, "run_times": {"this_property": ["Our DFT code, r²SCAN single point (24 atoms, 18 k-points): 22 s on 4 vCPUs (AMD EPYC).", "Our DFT code, HSE06 single point with band energies (24 atoms, 36 k-points, bands at 3 k-points): 8.3 min on 32 vCPUs (AMD EPYC).", "Our DFT code, r²SCAN single point with band energies (24 atoms, 36 k-points, bands at 4 k-points): 13 s on 16 vCPUs (AMD EPYC).", "Our DFT code, r²SCAN DFPT Γ-point phonons, permittivity and Born charges with their ground state (24 atoms, 48 k-points, further k-points of its own for the field's response): 8.9 min on 16 vCPUs (AMD EPYC).", "pydefect, finite-size charge corrections, 12 runs: 2 to 3 s each on 4 vCPUs (AMD EPYC), summing to 34 s.", "Its runs, timed or not, include those on the perfect crystal, and the semilocal search for the defect's structures."]}}